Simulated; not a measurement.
{"formula": "La2SiO5", "space_group": "C2/c", "property": "quasiparticle band gap", "method": {"name": "G₀W₀ from r²SCAN with the DFT code's correction for the incomplete basis and the self-energy's off-diagonal terms, without phonons or spin–orbit coupling, but for the values that name the coupling", "program": "The DFT code, with the basis correction and the off-diagonal terms from", "known_error": "In our tests on 3 compounds of La or Th, G₀W₀ from r²SCAN with the basis correction and the off-diagonal terms missed 3 measured band gaps by 0.4 eV on average (by 7% in the median) and by 0.6 at worst, and was always too wide. Spin–orbit coupling was included in those tests."}, "notes": ["For the gap with spin–orbit coupling, each band edge is moved as the coupling moves it in r²SCAN.", "Excitons absorb light below this gap: by some tens of meV in a covalent semiconductor, by up to several tenths of an eV in an oxide, and by 1 to 4 eV where molecular ions or separate groups, such as NO₂⁻ or VO₄³⁻, hold them.", "Coordinates of k are in the reciprocal axes of the conventional cell."], "caution": "Some of these results are doubtful; see the notes after them.", "structure": {"cell": {"a": 14.846, "b": 7.052, "c": 11.072, "beta": 121.6}, "sites": [["La", "8f", 0.0369, 0.2495, 0.4628], ["La", "8f", 0.1461, 0.1235, 0.8313], ["Si", "8f", 0.1787, 0.4153, 0.3126], ["O", "8f", 0.0167, 0.0891, 0.8947], ["O", "8f", 0.0964, 0.5143, 0.1589], ["O", "8f", 0.118, 0.2203, 0.3124], ["O", "8f", 0.1913, 0.4448, 0.9386], ["O", "8f", 0.2067, 0.13, 0.6649]], "relaxed_in": "r²SCAN", "starting_structure": "a calculated one from the Alexandria database"}, "values": {"band_gap_eV": 6.91, "gap_type": "direct, or nearly so", "valence_top_at": "Γ", "conduction_bottom_at": "Γ", "least_direct_gap_eV": 6.91, "numerical_error_eV": 0.26, "quasiparticle_weight_at_valence_top": 0.78, "quasiparticle_weight_at_conduction_bottom": 0.83, "gap_between_the_same_states_in_r²SCAN_eV": 5.13, "gap_between_the_same_states_with_bare_exchange_eV": 16.1, "band_gap_with_spin_orbit_eV": 6.91, "least_direct_gap_with_spin_orbit_eV": 6.91}, "measured": ["Measured on La2SiO5 (P21/c): optical gap 4.94 eV (undoped, indirect-allowed Tauc plot, diffuse reflectance)."], "ground_state": {"method": "r²SCAN", "program": "dft", "energy_above_hull_meV_per_atom": 23, "band_gap_eV": 5.13, "magnetic_order": "none"}, "notes_on_the_results": {"notes": ["Other k-points, in another valley or along a flat band, lie so near an edge in energy that whether the gap is direct is too close to tell. Taken at face value, the valence band is 0.01 eV lower at the zone-boundary point k = (1, 0, 0) than at Γ.", "On 12 k-points, with the screening and the empty bands cut off at 100 eV, G₀W₀'s gap is an unconverged 7.19 eV between the two states that form the edges with the basis correction, but before the bands mix. Extrapolating the mesh, from 8 and 12 points, changes that by 0.00 eV. The DFT code's own correction for the incomplete basis, taken from two further runs on that finer mesh, one without it and one with it and with the program's own choice of bands and screening cutoff, changes it by +0.23 eV. The self-energy's off-diagonal terms, which let the bands mix, are from one more run on that mesh, with more bands, and change the gap by −0.50 eV. The numerical error is about ±0.26 eV, mostly from the basis. The basis's share of that error isn't measured for this crystal, but is taken as 40% of the correction, and at least 0.25 eV. That of the mixing is taken as 1% of the gap.", "r²SCAN can mix the empty f levels of La with the d levels, which the off-diagonal terms can undo.", "The weights Z, the gaps between the same states and any remark on the bands' order are for the states before they mix.", "The compact f levels of La converge very slowly with the basis in GW, so where they form a band edge, the gap rests on the DFT code's correction for that basis, and may be off by a few tenths of an eV.", "Spin–orbit coupling changes r²SCAN's gap by under 0.02 eV.", "The quasiparticle equation is linearised, but for the off-diagonal terms' effect, which is the difference between its roots with and without them. The weights Z are from the runs without the basis correction.", "The DFT code gives the quasiparticle levels and their correction for the basis, and our own scripts extrapolate them in k-points and interpolate them onto a denser mesh of k-points.", "The remaining notes are on the crystal's structure and ground state.", "The crystal lies 23 meV per atom above another structure of this formula, one from the Materials Project in space group P2_1/c."]}, "run_times": {"this_property": ["G₀W₀@r²SCAN quasiparticle energies with their ground state, 2 runs (32 atoms, 1,233 bands, 100 eV screening cutoff): 78 s (2×2×2 k-mesh) and 1.9 min (12 k-points) on 16 vCPUs (AMD EPYC).", "r²SCAN single point with band energies (32 atoms, 24 k-points, bands at 4 k-points): 10 s on 16 vCPUs (AMD EPYC).", "G₀W₀@r²SCAN quasiparticle energies without the basis correction, with their ground state (32 atoms, 12 k-points, 1,233 bands, 100 eV screening cutoff): 10 min on 4 vCPUs (Intel Xeon).", "G₀W₀@r²SCAN quasiparticle energies with the basis correction, with their ground state (32 atoms, 12 k-points, 877 bands, 101 eV screening cutoff): 11 min on 4 vCPUs (Intel Xeon).", "G₀W₀@r²SCAN quasiparticle energies with the basis correction and off-diagonal terms, with their ground state (32 atoms, 12 k-points, 1,059 bands, 101 eV screening cutoff): 15 min on 4 vCPUs (Intel Xeon).", "r²SCAN+SOC single point with band energies (32 atoms, 24 k-points, with a search for the band edges over many further k-points): 42 s on 16 vCPUs (AMD EPYC).", "Together these used 3.5 vCPU-hours."]}}